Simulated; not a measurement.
{"formula": "Zr4AsN2S", "space_group": "P-6m2", "property": "Bader charges", "method": {"name": "r²SCAN, with Bader's analysis of the density", "program": "our DFT code", "known_error": "In our tests on over 100 crystals, our DFT code's and VASP's mean charges of an element differed by 0.01 e in the median, and by about 0.3 e at most, in perchlorates, where our DFT code's match a calculation with all the electrons."}, "notes": ["A Bader charge is not an oxidation state: in a salt it's usually smaller, and in an alloy it also counts how the atoms share the space.", "Our own script averages the atoms' charges, and gives any maximum of the density on a bond between two like atoms of a non-metal or metalloid to those atoms.", "Electrons between the atoms, as in an electride, count as an atom's unless the density has a maximum there."], "values": {"mean_charges_e": {"Zr": 1.72, "As": -1.47, "N": -1.98, "S": -1.46}, "mean_basin_volumes_Å3": {"Zr": 13.0, "As": 23.4, "N": 13.1, "S": 21.4}}, "structure": {"cell": {"a": 3.43, "c": 12.097}, "sites": [["Zr", "2g", 0, 0, 0.3508], ["Zr", "2h", "1/3", "2/3", 0.1558], ["As", "1a", 0, 0, 0], ["N", "2i", "2/3", "1/3", 0.2538], ["S", "1d", "1/3", "2/3", 0.5]], "relaxed_in": "r²SCAN", "starting_structure": "a calculated one from the Open Quantum Materials Database"}, "ground_state": {"method": "r²SCAN", "program": "our DFT code", "energy_above_hull_meV_per_atom": 98, "magnetic_order": "none"}, "run_times": {"this_property": ["Our DFT code, r²SCAN single point with Bader charges (8 atoms, 900 k-points): 15 s on 4 vCPUs (AMD EPYC)."]}}